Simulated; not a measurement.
{"material": "amorphous Hf₀.₉Ca₀.₁O₁.₉ on InAlAs₂", "family": "amorphous insulators on silicon, germanium and other cubic channels", "design": {"channel": "InAlAs2", "host": "Hf", "guest": "Ca", "share": 0.1, "nitrogen": 0}, "what": "one periodic stack of amorphous Hf₀.₉Ca₀.₁O₁.₉ and InAlAs₂(001), with two interfaces", "formula": "Al24Ca5Hf43In24As40O103", "method": "A stack is periodic, with two abrupt interfaces on InAlAs₂(001), and has no native oxide, interlayer, hydrogen or fixed charge. Both of the channel's faces end in Al and In. The insulator has just enough extra anions to take the electrons of the faces' cut bonds. The channel is an unstrained, ordered cell of eight atoms, and not a random alloy. The insulator was melted and quenched between the faces by the learned potential PET-MAD, with every mass set to 25 u, under restraints that keep the channel whole, its back bonds free of anions, the anions apart and the film unpolarised. Then r²SCAN relaxed it for up to about eight steps at one k-point, with the channel's inner planes held, and lined up the two sides by the potentials at their atoms. The insulator's edges are medians over 6 cells of the glass alone, which PET-MAD quenched and r²SCAN relaxed. They are from PBE0 with 1/ε∞ of exact exchange, in one snapshot of PET-MAD's zero-point and 300 K vibrations. The channel's edges are HSE06's at r²SCAN's lattice, with the valence edge raised as spin–orbit coupling raises r²SCAN's. The code is our DFT code, but for the channel's lattice and spin–orbit shift and the glass's ε∞, which are VASP's.", "check_against_measurements": {"summary": "This method failed its check, against internal photoemission from one group on 12 channels and photoemission from seven groups on silicon. Between channels, a change in the insulator's conduction edge over the channel's valence edge was 0.68 eV off (root mean square), where 0.5 was allowed and predicting no change gives 0.70. A change of insulator was 0.69 eV off for electrons, against 0.64, and 0.87 for holes, against 0.92. Without silica, both were about twice as far off as predicting no change. Against internal photoemission, the conduction edges of insulators other than silica lay 0.5 eV too low on silicon, on average, and 0.5 eV too high on germanium. Barriers for holes were 0.7 eV too high on average, and Al₂O₃'s and HfO₂'s on silicon 0.9 to 2.3 eV too high. Nine of the alloy channels weren't compared, SiGe among them. The channel's gap, which the barrier for electrons subtracts, is unchecked, as are the density, the permittivity and the bonds.", "properties": {}}, "caveats": ["The potential feels no long-range field, and it sets where the ions near the interface end up, and so the interface's dipole. Melting eight pairs again in r²SCAN moved their mean barriers by up to 0.7 eV, and the standard errors leave that out.", "A stack has a gap if r²SCAN gives it over 0.3 eV at its one k-point. The others are averaged in, and the mean is unsound if they are the majority.", "By our own rule, a cell is partly crystallised if its cations' strongest Bragg peak is over half a perfect crystal's. Glassy ones have 0.15 to 0.4 of it, and some lie between.", "The hybrid's gaps of these glasses can miss those of real films by about 2 eV either way. Silica's is 9.9 eV against a measured 8.9 (Afanas'ev and Stesmans, 2000)."], "this_stack": {"electron_barrier_ev": 2.075, "hole_barrier_ev": 2.799, "r2scan_gap_at_one_k_point_ev": 1.849}, "mean_of_all_stacks": {"electron_barrier_ev": 2.004, "hole_barrier_ev": 2.871, "percent_with_a_gap": 100.0}, "partly_crystallised": false, "strongest_bragg_peak_of_the_cations": 0.175, "mean_atom_of_the_channel_faces": {"bonds_to_insulator_anions": 2.188, "bonds_to_insulator_cations": 0.125, "bonds_along_the_face": 0.0, "share_with_under_four_bonds": 0.0}, "largest_force_left_ev_angstrom": 0.383, "quench_ps": 13.8, "structure_from_learned_potential": {"lattice_angstrom": [[11.771, 0.0, 0.0], [0.0, 11.771, 0.0], [0.0, 0.0, 31.322]], "sites_fractional": [["Al", 0.0168, 0.0022, 0.4765], ["In", 0.2121, 0.2124, 0.4646], ["Al", 0.9965, 0.5022, 0.4676], ["In", 0.281, 0.7663, 0.4731], ["Al", 0.4666, 0.0032, 0.4831], ["In", 0.7708, 0.2775, 0.4697], ["Al", 0.5161, 0.4738, 0.4745], ["In", 0.723, 0.7232, 0.4583], ["As", 0.1112, 0.3734, 0.423], ["As", 0.3823, 0.119, 0.4232], ["As", 0.1219, 0.8708, 0.4264], ["As", 0.3965, 0.6159, 0.4289], ["As", 0.6144, 0.3625, 0.4193], ["As", 0.8925, 0.125, 0.4281], ["As", 0.5986, 0.884, 0.4286], ["As", 0.8906, 0.628, 0.4168], ["Al", 0.9966, 0.2488, 0.3759], ["In", 0.2478, 0.9948, 0.3758], ["Al", 0.006, 0.7567, 0.3752], ["In", 0.2548, 0.5033, 0.3782], ["Al", 0.4947, 0.2427, 0.375], ["In", 0.7483, 0.0, 0.3798], ["Al", 0.4978, 0.7487, 0.3781], ["In", 0.7485, 0.4971, 0.3745], ["As", 0.1142, 0.125, 0.3288], ["As", 0.3858, 0.375, 0.3288], ["As", 0.1142, 0.625, 0.3288], ["As", 0.3858, 0.875, 0.3288], ["As", 0.6142, 0.125, 0.3288], ["As", 0.8858, 0.375, 0.3288], ["As", 0.6142, 0.625, 0.3288], ["As", 0.8858, 0.875, 0.3288], ["Al", 0.0, 0.0, 0.2819], ["In", 0.25, 0.25, 0.2819], ["Al", 0.0, 0.5, 0.2819], ["In", 0.25, 0.75, 0.2819], ["Al", 0.5, 0.0, 0.2819], ["In", 0.75, 0.25, 0.2819], ["Al", 0.5, 0.5, 0.2819], ["In", 0.75, 0.75, 0.2819], ["As", 0.1142, 0.375, 0.2349], ["As", 0.3858, 0.125, 0.2349], ["As", 0.1142, 0.875, 0.2349], ["As", 0.3858, 0.625, 0.2349], ["As", 0.6142, 0.375, 0.2349], ["As", 0.8858, 0.125, 0.2349], ["As", 0.6142, 0.875, 0.2349], ["As", 0.8858, 0.625, 0.2349], ["Al", 0.0, 0.25, 0.1879], ["In", 0.25, 0.0, 0.1879], ["Al", 0.0, 0.75, 0.1879], ["In", 0.25, 0.5, 0.1879], ["Al", 0.5, 0.25, 0.1879], ["In", 0.75, 0.0, 0.1879], ["Al", 0.5, 0.75, 0.1879], ["In", 0.75, 0.5, 0.1879], ["As", 0.1142, 0.125, 0.1409], ["As", 0.3858, 0.375, 0.1409], ["As", 0.1142, 0.625, 0.1409], ["As", 0.3858, 0.875, 0.1409], ["As", 0.6142, 0.125, 0.1409], ["As", 0.8858, 0.375, 0.1409], ["As", 0.6142, 0.625, 0.1409], ["As", 0.8858, 0.875, 0.1409], ["Al", 0.0035, 0.9958, 0.0945], ["In", 0.2558, 0.2486, 0.0941], ["Al", 0.9932, 0.5082, 0.0938], ["In", 0.2406, 0.7621, 0.0933], ["Al", 0.5081, 0.9937, 0.0903], ["In", 0.7515, 0.249, 0.0913], ["Al", 0.5059, 0.4952, 0.0949], ["In", 0.7498, 0.7533, 0.0893], ["As", 0.116, 0.3847, 0.0527], ["As", 0.3978, 0.1289, 0.0444], ["As", 0.1005, 0.8743, 0.0432], ["As", 0.3848, 0.6274, 0.0531], ["As", 0.6068, 0.3685, 0.0464], ["As", 0.9025, 0.1232, 0.0458], ["As", 0.6161, 0.8689, 0.0353], ["As", 0.8958, 0.6332, 0.0374], ["Al", 0.0371, 0.2497, 0.0022], ["In", 0.2237, 0.0328, 0.0079], ["Al", 0.0245, 0.6994, 0.9736], ["In", 0.2473, 0.5125, 0.0054], ["Al", 0.4682, 0.2488, 0.9828], ["In", 0.792, 0.9842, 0.9951], ["Al", 0.4936, 0.7089, 0.9944], ["In", 0.7333, 0.5099, 0.0031], ["O", 0.3178, 0.5751, 0.73], ["O", 0.7645, 0.6628, 0.6713], ["Hf", 0.8801, 0.1173, 0.6507], ["Hf", 0.6155, 0.0339, 0.5815], ["Hf", 0.7799, 0.8516, 0.6484], ["O", 0.7077, 0.9441, 0.5429], ["O", 0.2497, 0.7019, 0.5338], ["Ca", 0.7471, 0.3817, 0.7087], ["O", 0.5141, 0.0821, 0.6764], ["Hf", 0.0626, 0.8763, 0.618], ["Hf", 0.6897, 0.9341, 0.9029], ["O", 0.3297, 0.8528, 0.8823], ["O", 0.1207, 0.6561, 0.6994], ["O", 0.896, 0.9269, 0.6034], ["Hf", 0.2399, 0.7855, 0.932], ["O", 0.7727, 0.6992, 0.8278], ["O", 0.0067, 0.9344, 0.7723], ["O", 0.5164, 0.9377, 0.9211], ["O", 0.1669, 0.092, 0.7482], ["Hf", 0.9603, 0.8948, 0.8958], ["O", 0.0071, 0.1865, 0.695], ["Ca", 0.6768, 0.0557, 0.7111], ["Hf", 0.7115, 0.8407, 0.8027], ["O", 0.2336, 0.4717, 0.801], ["O", 0.396, 0.381, 0.9671], ["O", 0.148, 0.2333, 0.8934], ["Hf", 0.6926, 0.2241, 0.9087], ["O", 0.3061, 0.2668, 0.7805], ["Hf", 0.3462, 0.4089, 0.7447], ["O", 0.6213, 0.848, 0.6834], ["O", 0.9422, 0.1682, 0.8421], ["O", 0.9782, 0.0456, 0.9253], ["O", 0.8101, 0.9109, 0.8573], ["O", 0.0219, 0.7513, 0.8604], ["O", 0.5947, 0.3504, 0.8739], ["O", 0.1057, 0.0971, 0.5041], ["O", 0.0536, 0.562, 0.5122], ["O", 0.4971, 0.9397, 0.6051], ["O", 0.4326, 0.3456, 0.6937], ["O", 0.5901, 0.2869, 0.9538], ["O", 0.632, 0.561, 0.4895], ["Hf", 0.0442, 0.0864, 0.8018], ["O", 0.5774, 0.8872, 0.8439], ["Hf", 0.0285, 0.3411, 0.7241], ["O", 0.859, 0.9648, 0.6942], ["O", 0.0624, 0.0705, 0.6254], ["O", 0.4768, 0.5684, 0.8902], ["Hf", 0.1806, 0.1159, 0.5669], ["O", 0.8576, 0.5074, 0.8381], ["O", 0.3062, 0.3834, 0.8742], ["Hf", 0.1448, 0.5841, 0.7558], ["O", 0.1041, 0.5065, 0.6073], ["O", 0.7218, 0.0199, 0.6328], ["Hf", 0.4551, 0.9091, 0.6686], ["O", 0.172, 0.7355, 0.6218], ["O", 0.9242, 0.4224, 0.6873], ["O", 0.4473, 0.9842, 0.7703], ["Hf", 0.379, 0.0152, 0.9056], ["Hf", 0.8603, 0.6088, 0.7855], ["O", 0.2889, 0.2031, 0.5231], ["O", 0.1706, 0.6533, 0.9715], ["O", 0.3137, 0.5288, 0.6438], ["O", 0.7853, 0.5033, 0.5869], ["O", 0.5494, 0.2138, 0.7896], ["Hf", 0.3078, 0.0846, 0.7865], ["O", 0.0656, 0.8183, 0.9411], ["O", 0.7133, 0.3467, 0.5308], ["O", 0.8338, 0.2941, 0.8859], ["Hf", 0.1921, 0.3138, 0.8318], ["O", 0.8718, 0.4312, 0.4837], ["O", 0.0567, 0.4113, 0.8602], ["Hf", 0.3509, 0.551, 0.8428], ["O", 0.0622, 0.9646, 0.8489], ["O", 0.3647, 0.8034, 0.7162], ["Hf", 0.8435, 0.8399, 0.5486], ["Hf", 0.77, 0.5185, 0.5228], ["O", 0.651, 0.4105, 0.645], ["Hf", 0.1016, 0.8209, 0.8116], ["Hf", 0.6481, 0.6871, 0.7195], ["Hf", 0.3855, 0.8127, 0.7788], ["O", 0.5356, 0.5489, 0.5928], ["O", 0.8249, 0.8751, 0.9408], ["O", 0.2312, 0.2376, 0.6661], ["Ca", 0.9728, 0.5871, 0.655], ["O", 0.5718, 0.7724, 0.7683], ["O", 0.7269, 0.7567, 0.5972], ["Hf", 0.599, 0.3576, 0.8115], ["O", 0.1884, 0.1382, 0.8282], ["Hf", 0.5625, 0.0574, 0.8148], ["Hf", 0.117, 0.6377, 0.5637], ["Hf", 0.3927, 0.179, 0.6522], ["Hf", 0.2804, 0.681, 0.6724], ["O", 0.7242, 0.0796, 0.9426], ["Hf", 0.6753, 0.6051, 0.6203], ["O", 0.3451, 0.1272, 0.5933], ["O", 0.0963, 0.9136, 0.6848], ["O", 0.3886, 0.7763, 0.6377], ["O", 0.4277, 0.7005, 0.8293], ["O", 0.4642, 0.4564, 0.7946], ["Hf", 0.4739, 0.466, 0.6432], ["O", 0.5627, 0.5849, 0.9786], ["O", 0.3113, 0.0271, 0.6708], ["O", 0.9269, 0.915, 0.5034], ["O", 0.7269, 0.5543, 0.7506], ["O", 0.227, 0.7047, 0.7925], ["O", 0.0372, 0.2768, 0.7864], ["O", 0.9536, 0.2853, 0.9594], ["O", 0.9687, 0.6043, 0.9335], ["Hf", 0.437, 0.2441, 0.5485], ["O", 0.1706, 0.4349, 0.9478], ["O", 0.2653, 0.9508, 0.9498], ["O", 0.3822, 0.3383, 0.6074], ["Ca", 0.3399, 0.8413, 0.5725], ["O", 0.8013, 0.7752, 0.7477], ["O", 0.1762, 0.416, 0.7173], ["Hf", 0.9832, 0.1988, 0.9066], ["O", 0.5514, 0.5957, 0.6775], ["O", 0.4012, 0.0777, 0.8459], ["O", 0.7142, 0.4826, 0.9355], ["O", 0.1688, 0.1977, 0.9807], ["O", 0.9945, 0.7515, 0.5724], ["O", 0.0093, 0.7119, 0.7694], ["O", 0.7601, 0.3365, 0.7898], ["O", 0.9388, 0.7772, 0.6604], ["O", 0.8441, 0.2213, 0.602], ["Hf", 0.5486, 0.4608, 0.9331], ["O", 0.5819, 0.213, 0.5913], ["Hf", 0.9022, 0.3475, 0.8265], ["Hf", 0.2617, 0.2934, 0.9337], ["O", 0.1762, 0.9438, 0.5755], ["Hf", 0.7176, 0.3218, 0.5948], ["O", 0.6441, 0.102, 0.8689], ["O", 0.6472, 0.7587, 0.9074], ["O", 0.3869, 0.1684, 0.9401], ["O", 0.8027, 0.688, 0.5179], ["O", 0.3811, 0.8957, 0.5014], ["Hf", 0.9641, 0.8422, 0.7199], ["Ca", 0.796, 0.6236, 0.8943], ["O", 0.2523, 0.9181, 0.7969], ["O", 0.6942, 0.0024, 0.7804], ["O", 0.9916, 0.4885, 0.7671], ["O", 0.1437, 0.2756, 0.5852], ["Hf", 0.4891, 0.7609, 0.8881], ["O", 0.4612, 0.3759, 0.5105], ["O", 0.5163, 0.0969, 0.5233], ["Hf", 0.149, 0.0812, 0.6839], ["Hf", 0.2101, 0.3788, 0.6253], ["Hf", 0.0981, 0.5319, 0.9041], ["O", 0.233, 0.6253, 0.8851], ["O", 0.405, 0.741, 0.9499], ["O", 0.778, 0.2016, 0.6883]]}, "structure_after_r2scan": {"lattice_angstrom": [[11.771, 0.0, 0.0], [0.0, 11.771, 0.0], [0.0, 0.0, 31.322]], "sites_fractional": [["Al", 0.0178, 0.0044, 0.4784], ["In", 0.2149, 0.2109, 0.468], ["Al", 0.9956, 0.4972, 0.4638], ["In", 0.2775, 0.7608, 0.4723], ["Al", 0.4631, 0.9959, 0.4851], ["In", 0.7723, 0.2704, 0.4679], ["Al", 0.5357, 0.4672, 0.4799], ["In", 0.7178, 0.7155, 0.4617], ["As", 0.1222, 0.3732, 0.4236], ["As", 0.3822, 0.118, 0.4257], ["As", 0.1196, 0.8699, 0.4277], ["As", 0.4045, 0.6138, 0.4313], ["As", 0.6143, 0.3591, 0.4202], ["As", 0.8971, 0.1226, 0.4273], ["As", 0.6006, 0.8808, 0.4302], ["As", 0.8886, 0.6321, 0.4173], ["Al", 0.9997, 0.2511, 0.3763], ["In", 0.2479, 0.9946, 0.3769], ["Al", 0.0057, 0.7576, 0.3753], ["In", 0.2612, 0.5069, 0.3785], ["Al", 0.4933, 0.242, 0.3757], ["In", 0.7492, 0.9983, 0.3803], ["Al", 0.499, 0.7486, 0.3788], ["In", 0.7488, 0.4966, 0.3755], ["As", 0.1142, 0.125, 0.3288], ["As", 0.3858, 0.375, 0.3288], ["As", 0.1142, 0.625, 0.3288], ["As", 0.3858, 0.875, 0.3288], ["As", 0.6142, 0.125, 0.3288], ["As", 0.8858, 0.375, 0.3288], ["As", 0.6142, 0.625, 0.3288], ["As", 0.8858, 0.875, 0.3288], ["Al", 0.0, 0.0, 0.2819], ["In", 0.25, 0.25, 0.2819], ["Al", 0.0, 0.5, 0.2819], ["In", 0.25, 0.75, 0.2819], ["Al", 0.5, 0.0, 0.2819], ["In", 0.75, 0.25, 0.2819], ["Al", 0.5, 0.5, 0.2819], ["In", 0.75, 0.75, 0.2819], ["As", 0.1142, 0.375, 0.2349], ["As", 0.3858, 0.125, 0.2349], ["As", 0.1142, 0.875, 0.2349], ["As", 0.3858, 0.625, 0.2349], ["As", 0.6142, 0.375, 0.2349], ["As", 0.8858, 0.125, 0.2349], ["As", 0.6142, 0.875, 0.2349], ["As", 0.8858, 0.625, 0.2349], ["Al", 0.0, 0.25, 0.1879], ["In", 0.25, 0.0, 0.1879], ["Al", 0.0, 0.75, 0.1879], ["In", 0.25, 0.5, 0.1879], ["Al", 0.5, 0.25, 0.1879], ["In", 0.75, 0.0, 0.1879], ["Al", 0.5, 0.75, 0.1879], ["In", 0.75, 0.5, 0.1879], ["As", 0.1142, 0.125, 0.1409], ["As", 0.3858, 0.375, 0.1409], ["As", 0.1142, 0.625, 0.1409], ["As", 0.3858, 0.875, 0.1409], ["As", 0.6142, 0.125, 0.1409], ["As", 0.8858, 0.375, 0.1409], ["As", 0.6142, 0.625, 0.1409], ["As", 0.8858, 0.875, 0.1409], ["Al", 0.0018, 0.997, 0.0945], ["In", 0.2515, 0.2527, 0.0937], ["Al", 0.9923, 0.5086, 0.0935], ["In", 0.2396, 0.763, 0.093], ["Al", 0.5024, 0.9982, 0.0896], ["In", 0.7475, 0.2523, 0.0919], ["Al", 0.503, 0.4966, 0.0941], ["In", 0.7469, 0.7556, 0.0894], ["As", 0.1131, 0.3872, 0.0504], ["As", 0.3886, 0.1338, 0.0423], ["As", 0.0975, 0.8754, 0.043], ["As", 0.3813, 0.6273, 0.052], ["As", 0.6, 0.3648, 0.0452], ["As", 0.8983, 0.1267, 0.0469], ["As", 0.611, 0.8727, 0.0354], ["As", 0.8896, 0.6326, 0.0384], ["Al", 0.0238, 0.2534, 0.0018], ["In", 0.2112, 0.0415, 0.0055], ["Al", 0.0216, 0.7065, 0.9768], ["In", 0.2438, 0.5152, 0.0025], ["Al", 0.4506, 0.2555, 0.98], ["In", 0.7811, 0.9958, 0.9957], ["Al", 0.4914, 0.7112, 0.9946], ["In", 0.7277, 0.5067, 0.003], ["O", 0.285, 0.5454, 0.7272], ["O", 0.7279, 0.6515, 0.6712], ["Hf", 0.8749, 0.0991, 0.6493], ["Hf", 0.6069, 0.0284, 0.5845], ["Hf", 0.7713, 0.8379, 0.6534], ["O", 0.7024, 0.9471, 0.5452], ["O", 0.2292, 0.6895, 0.5319], ["Ca", 0.6988, 0.3514, 0.7066], ["O", 0.5127, 0.0783, 0.6737], ["Hf", 0.0614, 0.8722, 0.6188], ["Hf", 0.6849, 0.9453, 0.9024], ["O", 0.3275, 0.8605, 0.8826], ["O", 0.1109, 0.6757, 0.7072], ["O", 0.894, 0.9254, 0.609], ["Hf", 0.2377, 0.7922, 0.9332], ["O", 0.7861, 0.706, 0.8303], ["O", 0.0051, 0.9222, 0.7739], ["O", 0.5127, 0.9505, 0.9207], ["O", 0.157, 0.0847, 0.751], ["Hf", 0.9556, 0.8953, 0.899], ["O", 0.9937, 0.1787, 0.6955], ["Ca", 0.6717, 0.04, 0.7105], ["Hf", 0.7131, 0.8467, 0.8047], ["O", 0.2353, 0.4613, 0.7975], ["O", 0.3803, 0.391, 0.966], ["O", 0.1271, 0.2542, 0.8894], ["Hf", 0.6883, 0.2392, 0.9078], ["O", 0.3105, 0.2615, 0.7793], ["Hf", 0.3698, 0.4083, 0.7508], ["O", 0.6071, 0.84, 0.6865], ["O", 0.9426, 0.1696, 0.8409], ["O", 0.9787, 0.0457, 0.9246], ["O", 0.8093, 0.9173, 0.8582], ["O", 0.0339, 0.7367, 0.8662], ["O", 0.6025, 0.37, 0.8707], ["O", 0.1097, 0.0959, 0.5066], ["O", 0.9988, 0.5518, 0.517], ["O", 0.49, 0.9257, 0.6064], ["O", 0.443, 0.338, 0.6974], ["O", 0.5703, 0.2914, 0.9495], ["O", 0.6541, 0.5531, 0.4929], ["Hf", 0.0423, 0.0762, 0.8037], ["O", 0.5792, 0.8947, 0.8437], ["Hf", 0.9807, 0.3361, 0.7221], ["O", 0.8553, 0.9465, 0.697], ["O", 0.0613, 0.0644, 0.6275], ["O", 0.47, 0.5782, 0.8892], ["Hf", 0.1811, 0.1161, 0.5708], ["O", 0.8022, 0.4887, 0.8343], ["O", 0.2976, 0.3892, 0.8723], ["Hf", 0.1318, 0.5759, 0.7599], ["O", 0.0881, 0.4994, 0.6059], ["O", 0.7143, 0.005, 0.6352], ["Hf", 0.4454, 0.9072, 0.6689], ["O", 0.156, 0.7185, 0.6235], ["O", 0.8687, 0.4201, 0.6905], ["O", 0.4524, 0.9969, 0.7689], ["Hf", 0.3743, 0.0234, 0.904], ["Hf", 0.8411, 0.6041, 0.785], ["O", 0.2841, 0.2166, 0.5282], ["O", 0.1681, 0.6632, 0.9736], ["O", 0.3009, 0.5242, 0.6439], ["O", 0.7974, 0.4979, 0.5852], ["O", 0.5775, 0.245, 0.7896], ["Hf", 0.3029, 0.081, 0.7867], ["O", 0.0619, 0.8254, 0.9438], ["O", 0.7382, 0.345, 0.5302], ["O", 0.8338, 0.2975, 0.8839], ["Hf", 0.1863, 0.3134, 0.8286], ["O", 0.8731, 0.4177, 0.4732], ["O", 0.0458, 0.4426, 0.855], ["Hf", 0.3377, 0.5631, 0.8426], ["O", 0.0607, 0.9544, 0.8503], ["O", 0.3662, 0.7879, 0.7213], ["Hf", 0.84, 0.8454, 0.5509], ["Hf", 0.8104, 0.5168, 0.5211], ["O", 0.64, 0.4153, 0.638], ["Hf", 0.1019, 0.8102, 0.8149], ["Hf", 0.6239, 0.6746, 0.7224], ["Hf", 0.4029, 0.8266, 0.7802], ["O", 0.521, 0.5831, 0.6029], ["O", 0.8177, 0.886, 0.9417], ["O", 0.2302, 0.2335, 0.6741], ["Ca", 0.9717, 0.5631, 0.6601], ["O", 0.5741, 0.7774, 0.7713], ["O", 0.7309, 0.7562, 0.5981], ["Hf", 0.636, 0.3985, 0.8094], ["O", 0.188, 0.1335, 0.8301], ["Hf", 0.5685, 0.0857, 0.8126], ["Hf", 0.0993, 0.6328, 0.5646], ["Hf", 0.3879, 0.1819, 0.6566], ["Hf", 0.2667, 0.6738, 0.6749], ["O", 0.7233, 0.0931, 0.9416], ["Hf", 0.6812, 0.5995, 0.6142], ["O", 0.3431, 0.1242, 0.5976], ["O", 0.0914, 0.9071, 0.685], ["O", 0.3637, 0.7784, 0.6414], ["O", 0.4231, 0.7101, 0.8292], ["O", 0.4724, 0.4686, 0.7962], ["Hf", 0.4671, 0.4686, 0.6457], ["O", 0.5611, 0.589, 0.9768], ["O", 0.3075, 0.0248, 0.6777], ["O", 0.926, 0.9244, 0.5072], ["O", 0.6903, 0.54, 0.76], ["O", 0.2157, 0.6765, 0.802], ["O", 0.0455, 0.2816, 0.7855], ["O", 0.9323, 0.2826, 0.9605], ["O", 0.9572, 0.6169, 0.9361], ["Hf", 0.436, 0.2429, 0.5532], ["O", 0.1561, 0.4507, 0.9431], ["O", 0.2612, 0.959, 0.9488], ["O", 0.3871, 0.3318, 0.613], ["Ca", 0.3366, 0.8268, 0.5722], ["O", 0.7923, 0.7512, 0.7479], ["O", 0.1026, 0.4188, 0.6921], ["Hf", 0.9726, 0.2011, 0.9077], ["O", 0.5107, 0.5697, 0.6964], ["O", 0.4066, 0.0841, 0.8435], ["O", 0.7084, 0.4741, 0.9361], ["O", 0.1511, 0.2042, 0.976], ["O", 0.9903, 0.7574, 0.5723], ["O", 0.0023, 0.7038, 0.7756], ["O", 0.7895, 0.325, 0.7798], ["O", 0.9245, 0.7537, 0.6639], ["O", 0.8462, 0.2082, 0.6022], ["Hf", 0.5399, 0.4658, 0.931], ["O", 0.5926, 0.2087, 0.5889], ["Hf", 0.9065, 0.3468, 0.8244], ["Hf", 0.2449, 0.3086, 0.9304], ["O", 0.1787, 0.939, 0.5792], ["Hf", 0.7267, 0.3163, 0.5923], ["O", 0.6441, 0.1132, 0.8683], ["O", 0.6438, 0.7661, 0.9072], ["O", 0.369, 0.179, 0.9373], ["O", 0.8033, 0.6946, 0.5203], ["O", 0.3774, 0.8863, 0.5024], ["Hf", 0.9721, 0.823, 0.7205], ["Ca", 0.7821, 0.6219, 0.8963], ["O", 0.2543, 0.9098, 0.797], ["O", 0.6948, 0.0067, 0.7813], ["O", 0.976, 0.4866, 0.7681], ["O", 0.1378, 0.2665, 0.5943], ["Hf", 0.4852, 0.7674, 0.8886], ["O", 0.4778, 0.3758, 0.5177], ["O", 0.5033, 0.0888, 0.527], ["Hf", 0.1431, 0.0807, 0.6863], ["Hf", 0.1897, 0.3816, 0.6344], ["Hf", 0.0845, 0.5586, 0.9004], ["O", 0.2371, 0.6351, 0.8887], ["O", 0.4029, 0.7498, 0.9508], ["O", 0.768, 0.1864, 0.6859]]}, "definitions": "The barrier for holes is the channel's valence edge less the insulator's, and that for electrons is the insulator's conduction edge less the channel's. By our own rule, the glass's valence edge passes over one filled level for every 20 anions, which in oxides usually puts it 0.2 to 0.7 eV under the highest, and with nitrogen can put it further. Its conduction edge passes over up to as many empty levels that are spread over fewer than ten atoms.", "run_times": ["r²SCAN and HSE06 on the channel's crystal in our DFT code (8 atoms): 322 s on 16 vCPUs (Intel Xeon).", "melt, quench and vibrations of the glass with PET-MAD, 6 runs (99 atoms): 1,165 to 2,119 s each on 4 vCPUs (AMD EPYC, Intel Xeon).", "r²SCAN relaxation of the glass in our DFT code, 6 runs (99 atoms): 106 to 568 s each on 16 vCPUs (AMD EPYC, Intel Xeon).", "levels of the glass in our DFT code, once with HSE06 and twice with dielectric-dependent PBE0, 6 runs (99 atoms): 459 to 1,024 s each on 16 vCPUs (AMD EPYC, Intel Xeon).", "melt and quench of the insulator on the channel with PET-MAD, 10 runs (239 atoms): 712 to 2,001 s each on 16 vCPUs (AMD EPYC, Intel Xeon).", "r²SCAN relaxation of the stack in our DFT code, 10 runs (239 atoms): 328 to 1,523 s each on 16 vCPUs (AMD EPYC, Intel Xeon)."]}